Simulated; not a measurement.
{"material": "AlN with Sr on 12.5% of the cation sites and Si on 12.5% of the cation sites, stress-free", "series": ["AlN with 6 X on cation sites and 6 Si on cation sites, in a cell of 48 formula units, stress-free: the element X changes", "AlN with 6 Sr on cation sites and 6 X on cation sites, in a cell of 48 formula units, stress-free: the element X changes", "AlN with n Sr on cation sites and n Si on cation sites, in a cell of 48 formula units, stress-free: the number n changes"], "method": "Plane-wave PAW DFT in our DFT code, with static nuclei, in a neutral periodic cell of 48 formula units, Al36Sr6Si6N48. Structures were searched with the learned potential PET-MAD, which also proposed the steps, and relaxed on r²SCAN+rVV10's forces at the k-point (¼, ¼, ¼). Values in r²SCAN, PBEsol and LDA are each relaxed again in that functional, on its own lattice, and HSE06's are single points on the r²SCAN+rVV10 structures. Energies, gaps and charges are taken on four k-points that include Γ, after a search for lower electronic states, which also tries spin in the main method, and in the others if the gap is narrow. A gap is between the last filled and the first empty level there, a defect's included. The smooth cutoff is centred at 570 eV, or 510 eV in HSE06. The cell's size and c/a are free, and it keeps its hexagonal or cubic shape. The cations are in one fixed quasi-random arrangement. Coordinations are Hoppe's effective ones, with their weighted bond lengths. The layered structure is the wurtzite's own cell, relaxed with each column's mean buckling held at zero, so it needn't be a minimum. Rock salt and zinc blende have a quasi-random arrangement of their own. Two cells' levels are lined up by the mean electrostatic potential at their N atoms. There is no vibrational, surface or interface energy.", "known_errors": ["The checks against measurements give mean differences, for r²SCAN+rVV10 unless another method is named. Our marks were set beforehand. A value's is in brackets, and changes between compositions or stresses have to be within 50% of their size, with 80% going the right way.", "The lattice constant a, against AlScN and GaScN films: 0.8% off on 13 values (mark 1%); the changes are 31% off; 9 of 9 go the right way. This met our marks.", "The ratio c/a, against AlScN, AlBN, GaScN and ZnMgO films: 0.9% off on 20 values (mark 1.5%); the changes are 33% off; 12 of 12 go the right way. This met our marks.", "The HSE06 gap, against AlScN, AlBN, AlYN and ZnMgO films: 12% off on 13 values (mark 10%); the changes are 39% off; 7 of 8 go the right way. This missed our marks.", "The dopant's share past which rock salt is lower than wurtzite, against where it first appears in films: 33% off on 4 values (mark 25%). This missed our marks. It's 49% against 35 to 40% in AlScN, 37% against 58% in ZnMgO, and 19% against 30% in AlCrN.", "Other dopants weren't checked, nor the effects of vacancies or strain.", "VASP's r²SCAN+rVV10 differs by 1% on 7 energies (of 339 meV per formula unit on average).", "In undoped crystals, on 33 energies (of 350 meV per formula unit on average), the differences from the RPA are 3% for r²SCAN+rVV10, 5% for r²SCAN, 9% for PBEsol, 6% for LDA and 4% for HSE06.", "A doped cell's stress-free phases are searched twice, the second time harder. So a lower form may remain.", "Another quasi-random arrangement of the dopants changed 36 energies between phases by 5% on average, and 27 meV per formula unit at most."], "energy_over_the_wurtzite_phase_meV_per_formula_unit": {"layered hexagonal (held flat)": {"r²SCAN+rVV10": 348.8, "r²SCAN": 357.7, "PBEsol": 295.2, "LDA": 296.0, "HSE06": 344.1, "methods_agree_on_the_sign": "yes"}, "zinc blende": {"r²SCAN+rVV10": 29.7, "r²SCAN": 30.5, "PBEsol": 27.0, "LDA": 27.4, "HSE06": 32.6, "methods_agree_on_the_sign": "yes"}}, "lowest_of_these": {"r²SCAN+rVV10": "wurtzite", "r²SCAN": "wurtzite", "PBEsol": "wurtzite", "LDA": "wurtzite", "HSE06": "wurtzite"}, "changes": {"from": "AlN, stress-free", "the layered hexagonal (held flat) phase's energy over the wurtzite phase's, in meV per formula unit": {"r²SCAN+rVV10": 131.4, "r²SCAN": 130.3, "PBEsol": 110.5, "LDA": 114.8, "HSE06": 128.2, "methods_agree_on_the_sign": "yes"}, "the zinc blende phase's energy over the wurtzite phase's, in meV per formula unit": {"r²SCAN+rVV10": -18.2, "r²SCAN": -17.8, "PBEsol": -17.5, "LDA": -17.7, "HSE06": -19.7, "methods_agree_on_the_sign": "yes"}, "the wurtzite phase's gap, in eV": {"r²SCAN+rVV10": -2.45, "r²SCAN": -2.45, "PBEsol": -2.19, "LDA": -2.29, "HSE06": -2.42, "methods_agree_on_the_sign": "yes"}, "the wurtzite phase's last filled and first empty levels, in eV": {"HSE06": [1.55, -0.88]}}, "phases": {"wurtzite": {"search": "PET-MAD relaxed 51 starts, of which 51 kept this phase, and r²SCAN+rVV10 refined 2.", "r²SCAN+rVV10": {"a_A": 3.187, "c_A": 5.11, "c_over_a": 1.603, "mean_u": 0.3817, "least_and_most_buckling_of_a_column_A": [0.15, 0.79], "volume_per_cation_site_A3": 22.47, "by_element": {"Al": {"coordination": 3.8, "bond_A": 1.898, "bader_charge_e": 2.49}, "Si": {"coordination": 3.9, "bond_A": 1.784, "bader_charge_e": 3.12}, "Sr": {"coordination": 4.2, "bond_A": 2.367, "bader_charge_e": 1.4}, "N": {"coordination": 3.4, "bond_A": 1.877, "bader_charge_e": -2.43}}}, "r²SCAN": {"a_A": 3.192, "c_A": 5.118}, "PBEsol": {"a_A": 3.193, "c_A": 5.113}, "LDA": {"a_A": 3.168, "c_A": 5.072}, "gap_eV": {"r²SCAN+rVV10": 2.44, "r²SCAN": 2.45, "PBEsol": 1.92, "LDA": 2.13, "HSE06": 3.21}}, "layered hexagonal (held flat)": {"r²SCAN+rVV10": {"a_A": 3.388, "c_A": 4.321, "c_over_a": 1.275, "mean_u": 0.5, "least_and_most_buckling_of_a_column_A": [0.0, 0.0], "volume_per_cation_site_A3": 21.47, "by_element": {"Al": {"coordination": 4.1, "bond_A": 1.937, "bader_charge_e": 2.5}, "Si": {"coordination": 4.3, "bond_A": 1.847, "bader_charge_e": 3.09}, "Sr": {"coordination": 4.8, "bond_A": 2.342, "bader_charge_e": 1.38}, "N": {"coordination": 3.7, "bond_A": 1.923, "bader_charge_e": -2.44}}}, "r²SCAN": {"a_A": 3.392, "c_A": 4.335}, "PBEsol": {"a_A": 3.402, "c_A": 4.297}, "LDA": {"a_A": 3.376, "c_A": 4.254}, "gap_eV": {"r²SCAN+rVV10": 2.42, "r²SCAN": 2.44, "PBEsol": 1.84, "LDA": 2.02, "HSE06": 3.2}, "last_filled_and_first_empty_levels'_shifts_from_the_wurtzite_phase_eV": {"HSE06": [0.11, 0.1]}}, "rock salt": {"search": "PET-MAD relaxed 27 starts, of which 0 kept this phase, and r²SCAN+rVV10 refined 2.", "not_found": "In r²SCAN+rVV10 it distorted past our own limit of 0.40 Å rms. It ended 0.55 Å rms from that lattice's sites. That end lies at +455.7 meV per formula unit from the wurtzite phase."}, "zinc blende": {"search": "PET-MAD relaxed 51 starts, of which 51 kept this phase, and r²SCAN+rVV10 refined 2.", "r²SCAN+rVV10": {"a_A": 4.476, "volume_per_cation_site_A3": 22.42, "by_element": {"Al": {"coordination": 3.9, "bond_A": 1.904, "bader_charge_e": 2.48}, "Si": {"coordination": 3.8, "bond_A": 1.777, "bader_charge_e": 3.11}, "Sr": {"coordination": 4.0, "bond_A": 2.357, "bader_charge_e": 1.41}, "N": {"coordination": 3.4, "bond_A": 1.881, "bader_charge_e": -2.43}}}, "r²SCAN": {"a_A": 4.483}, "PBEsol": {"a_A": 4.484}, "LDA": {"a_A": 4.447}, "gap_eV": {"r²SCAN+rVV10": 2.47, "r²SCAN": 2.51, "PBEsol": 1.92, "LDA": 1.93, "HSE06": 3.2}, "last_filled_and_first_empty_levels'_shifts_from_the_wurtzite_phase_eV": {"HSE06": [-0.25, -0.25]}}}, "r²SCAN+rVV10_structure_of_the_wurtzite_phase": {"cell_A": [[9.561, 0.0, 0.0], [0.0, 11.04, 0.0], [0.0, 0.0, 10.219]], "fractional_positions": {"Al": "0.9997 0.9885 0.9988; 0.1657 0.2597 0.0038; 0.9988 0.1656 0.2476; 0.1573 0.4142 0.2539; 0.9961 0.9977 0.5000; 0.1573 0.2625 0.4942; 0.9929 0.1697 0.7454; 0.1557 0.4202 0.7365; 0.0021 0.4975 0.9975; 0.9914 0.6617 0.2527; 0.1609 0.9177 0.2534; 0.9956 0.5032 0.5030; 0.1457 0.7475 0.4949; 0.9936 0.6673 0.7477; 0.1530 0.9024 0.7534; 0.3303 0.1739 0.2513; 0.5000 0.4228 0.2359; 0.5014 0.2616 0.4860; 0.3210 0.4990 0.0220; 0.5072 0.7271 0.0083; 0.5077 0.9226 0.2639; 0.5164 0.7448 0.4903; 0.5178 0.8952 0.7459; 0.8339 0.2608 0.9939; 0.6702 0.1665 0.2571; 0.6718 0.9997 0.5027; 0.8340 0.2467 0.4997; 0.6674 0.1752 0.7368; 0.8383 0.4182 0.7441; 0.6827 0.4985 0.0122; 0.8339 0.7459 0.9944; 0.8312 0.9188 0.2601; 0.6696 0.5008 0.4950; 0.8337 0.7512 0.5036; 0.6827 0.6643 0.7435; 0.8422 0.9140 0.7462", "Si": "0.1617 0.7397 0.0117; 0.5027 0.2707 0.0206; 0.3300 0.6594 0.2518; 0.3250 0.4973 0.4895; 0.8390 0.4150 0.2544; 0.6746 0.6627 0.2553", "Sr": "0.3445 0.9938 0.9879; 0.3299 0.0036 0.5009; 0.3267 0.1609 0.7441; 0.5010 0.4183 0.7700; 0.3352 0.6845 0.7542; 0.6705 0.0111 0.9839", "N": "0.9952 0.9993 0.1865; 0.1584 0.2541 0.1899; 0.9977 0.1654 0.4337; 0.1610 0.4297 0.4338; 0.0043 0.0058 0.6892; 0.1283 0.2669 0.6735; 0.0002 0.1641 0.9404; 0.1666 0.4223 0.9374; 0.9887 0.4937 0.1917; 0.1686 0.7402 0.1928; 0.9878 0.6597 0.4340; 0.1304 0.8987 0.4264; 0.9955 0.5058 0.6896; 0.1275 0.7564 0.6714; 0.0093 0.6610 0.9521; 0.1435 0.8814 0.9475; 0.3341 0.9993 0.2292; 0.5091 0.2511 0.1951; 0.3273 0.2107 0.4275; 0.4934 0.4346 0.4293; 0.3344 0.9462 0.7299; 0.5226 0.2421 0.6569; 0.3480 0.2157 0.9704; 0.5021 0.4312 0.0178; 0.3182 0.5053 0.2073; 0.5046 0.7234 0.2020; 0.3284 0.6595 0.4284; 0.5313 0.9000 0.4368; 0.3065 0.4896 0.6517; 0.5441 0.7468 0.6632; 0.3196 0.6623 0.9887; 0.5206 0.8631 0.9223; 0.6703 0.0027 0.2143; 0.8325 0.2638 0.1893; 0.6710 0.1691 0.4374; 0.8362 0.4122 0.4273; 0.6753 0.0035 0.6979; 0.8331 0.2533 0.6874; 0.6500 0.2236 0.9294; 0.8407 0.4214 0.9373; 0.6903 0.5053 0.2037; 0.8213 0.7453 0.1915; 0.6775 0.6611 0.4238; 0.8338 0.9153 0.4468; 0.6982 0.5104 0.6716; 0.8374 0.7514 0.6896; 0.6754 0.6501 0.9400; 0.8600 0.8970 0.9268"}}, "run_times": ["one phase's search with PET-MAD, and its r²SCAN+rVV10 relaxations in our DFT code, 6 runs (96 atoms): 114 to 677 s each on 8 vCPUs (AMD EPYC, AMD EPYC 9755, Intel Xeon).", "one route's r²SCAN+rVV10 relaxations and elastic bands in our DFT code, with starts and steps from PET-MAD (96 atoms): 916 s on 8 vCPUs (AMD EPYC 9755).", "r²SCAN+rVV10 single points in our DFT code, with a search for lower electronic states and Bader charges (96 atoms): 443 s on 8 vCPUs (AMD EPYC 9755).", "the phases, bands and saddle relaxed again in r²SCAN, in our DFT code, with steps from PET-MAD (96 atoms): 386 s on 8 vCPUs (AMD EPYC 9755).", "r²SCAN single points in our DFT code, with a search for lower electronic states (96 atoms): 114 s on 8 vCPUs (AMD EPYC 9755).", "the phases, bands and saddle relaxed again in PBEsol, in our DFT code, with steps from PET-MAD (96 atoms): 445 s on 8 vCPUs (AMD EPYC 9755).", "PBEsol single points in our DFT code, with a search for lower electronic states (96 atoms): 68 s on 8 vCPUs (AMD EPYC 9755).", "the phases, bands and saddle relaxed again in LDA, in our DFT code, with steps from PET-MAD (96 atoms): 566 s on 8 vCPUs (AMD EPYC 9755).", "LDA single points in our DFT code, with a search for lower electronic states (96 atoms): 64 s on 8 vCPUs (AMD EPYC 9755).", "HSE06 single points in our DFT code, with a search for lower electronic states (96 atoms): 28 s on one H100."]}